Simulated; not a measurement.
{"material": "amorphous Hf₄₄Zr₃₅Y₂₁ oxynitride with 8% N", "nominal_atomic_percent": {"Hf": 15.59, "N": 5.17, "O": 59.4, "Y": 7.44, "Zr": 12.4}, "how_its_cells_were_made": "The learned potential PET-MAD-S 1.6 cooled 6 melts of about 96 atoms (starting temperature 4300 to 4500 K) at 94 to 880 K/ps, with its pressure corrected to DFT's, to 45% of their starting temperature, and then to 300 K in a few ps. VASP, in r²SCAN+rVV10 without spin, then relaxed each glass's atoms and volume at 0 K. Springs kept the hot anions from pairing. So fast a quench leaves more disorder than a real glass has, and the composition may really crystallise or unmix.", "cell": "Number 3 of 6. One cell's values scatter about the glass's.", "atoms_in_the_cell": {"Hf": 15, "N": 5, "O": 57, "Y": 7, "Zr": 12}, "structure": {"method": "A learned potential's quench, last relaxed in r²SCAN+rVV10 by our DFT code.", "cubic_cell_side_angstrom": 10.787, "positions_angstrom": {"Hf": [[8.06, 3.45, 3.36], [0.49, 9.09, 5.99], [0.01, 1.67, 8.53], [3.12, 3.89, 9.03], [5.92, 5.31, 8.31], [10.51, 1.47, 4.55], [5.35, 5.42, 3.21], [1.57, 6.75, 9.0], [4.94, 8.98, 9.62], [7.88, 9.82, 4.49], [2.24, 10.18, 8.48], [5.53, 3.23, 5.69], [2.66, 0.86, 0.67], [10.49, 4.72, 6.44], [5.36, 1.0, 3.16]], "N": [[6.1, 9.87, 3.33], [4.0, 1.9, 1.95], [6.97, 4.02, 7.11], [9.61, 2.08, 2.69], [9.77, 2.14, 10.65]], "O": [[0.34, 7.71, 10.3], [8.76, 0.57, 5.53], [3.3, 5.92, 8.08], [7.6, 7.74, 4.13], [3.98, 9.2, 5.08], [1.3, 4.73, 2.54], [9.82, 4.83, 10.67], [0.85, 10.6, 1.27], [1.48, 3.14, 8.25], [3.31, 9.94, 2.06], [5.96, 9.75, 0.41], [6.5, 1.38, 1.37], [1.6, 7.57, 5.28], [6.36, 10.27, 8.72], [8.36, 7.75, 8.04], [4.11, 4.02, 4.26], [8.52, 10.16, 0.08], [3.03, 7.9, 10.27], [6.71, 4.77, 4.52], [0.21, 2.06, 6.43], [1.68, 8.35, 7.68], [4.02, 6.66, 4.3], [5.62, 7.24, 2.1], [6.34, 1.54, 6.64], [1.34, 0.77, 9.69], [6.89, 9.28, 6.2], [4.17, 3.56, 7.22], [9.2, 3.3, 5.14], [9.32, 6.03, 5.5], [4.08, 9.11, 7.83], [8.82, 9.86, 2.67], [1.52, 2.5, 1.24], [8.61, 1.2, 8.44], [1.38, 4.78, 5.41], [7.55, 5.38, 9.44], [5.83, 6.7, 6.85], [1.56, 2.22, 4.11], [3.69, 2.36, 10.21], [9.37, 8.73, 5.75], [4.89, 4.63, 10.0], [9.58, 3.49, 7.95], [5.5, 7.11, 9.9], [0.55, 10.45, 4.63], [0.1, 10.4, 7.68], [0.06, 5.93, 8.01], [0.52, 7.44, 2.88], [8.45, 7.38, 1.21], [6.59, 4.13, 2.0], [2.85, 0.61, 7.13], [2.99, 7.14, 2.08], [9.32, 4.78, 2.57], [4.34, 1.5, 4.95], [2.29, 5.28, 10.34], [3.52, 10.4, 10.07], [6.72, 2.12, 4.12], [4.1, 4.67, 1.71], [6.73, 2.63, 9.96]], "Y": [[8.46, 9.9, 7.65], [2.41, 2.54, 6.12], [3.64, 7.41, 6.43], [1.5, 8.5, 1.22], [9.12, 6.84, 9.95], [4.95, 10.64, 6.46], [9.32, 6.79, 3.19]], "Zr": [[2.71, 3.24, 2.82], [4.01, 6.29, 0.33], [5.3, 3.08, 0.68], [4.3, 8.63, 3.21], [8.53, 3.59, 9.65], [8.17, 2.34, 6.71], [9.82, 0.54, 1.27], [7.22, 8.86, 1.66], [7.71, 7.16, 6.17], [1.92, 6.27, 3.77], [7.06, 0.61, 10.26], [10.61, 3.66, 1.35]]}}, "density": {"method": "The volume that VASP's r²SCAN+rVV10 gave after the learned potential's quench.", "known_error": "It was 4% from the measured density (root mean square) in 45 oxide glasses and dense films.", "g_per_cm3": 7.11}, "thermal_conductivity": {"method": "Calculated by the harmonic theory of Allen and Feldman, in r²SCAN+rVV10 without spin, by our plane-wave PAW DFT code. That relaxed the cell's atoms again at its volume, to 0.003 eV/Å, and found its force constants by perturbation theory, at 500 eV and Γ. They were interpolated to 4×4×4 wavevectors, with the long-ranged forces of the Born charges. A mode's diffusivity sums its couplings to the others by the heat flux, and we gave that sum's delta function a Gaussian's standard deviation of 1.1 meV, which is four spacings of the lower half of the modes. The modes have Bose–Einstein statistics, and the structure is frozen at every temperature. Anharmonicity, the long free paths of sound waves, any electrons' heat and a film's interfaces are left out.", "known_error": "It usually reads low, and it failed its check on films. For about 55 bulk oxide glasses at room temperature, it gave a median 0.8 of the measured value, and 0.65 to 1.1 for eight in ten. About a quarter of those were measured as diffusivities, which we multiplied by our own heat capacities. For 19 oxide and nitride films the median was 0.8 too, but that range was 0.5 to 1.6, and it predicted the changes between one laboratory's films no better than assuming none. In–Zn and In–Ga–Zn oxides read 0.45 to 0.75, and no oxide of Hf or Zr could be checked. Other temperatures are nearly unchecked, and the cold values can be much lower still, as Si₃N₄'s was at 100 K.", "at_300_k_w_per_m_k": 0.865, "along_x_y_and_z_at_300_k_w_per_m_k": [0.839, 0.889, 0.867], "by_temperature_w_per_m_k": {"100 K": 0.426, "150 K": 0.592, "200 K": 0.714, "250 K": 0.802, "300 K": 0.865, "400 K": 0.943, "500 K": 0.986, "600 K": 1.01}}, "dielectric_response": {"method": "Perturbation theory in r²SCAN+rVV10 by our DFT code, on a shifted 2×2×2 mesh, with the ions' part from the harmonic modes at Γ. One soft mode can dominate that part in a cell.", "known_error": "These weren't themselves checked against measurements. In 356 oxide cells both constants were a median 2% above those of a method in VASP, whose static constant erred by about 25% against measured oxides. That one was 1.6 to 1.8 times too high for five of nine films with much La or Zr, and only 0.4 to 0.6 of the four highest measured constants, those of Nb₂O₅, SrTa₂O₆, LaLuO₃ and a bismuth borate.", "electronic_dielectric_constant": 4.59, "static_dielectric_constant": 20.3, "mean_born_charges_e": {"Hf": 4.91, "N": -3.14, "O": -2.53, "Y": 4.0, "Zr": 4.88}}, "notes_on_the_results": {"remarks": ["2 of the 6 melts showed Bragg peaks at first, and ended amorphous only when cooled again, faster."]}, "run_times": ["r²SCAN+rVV10 relaxation, perturbation theory with a field and Allen–Feldman sums in our DFT code (96 atoms): 679 s on 16 vCPUs (AMD EPYC)."]}